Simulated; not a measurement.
{"formula": "Ca2ScRh4Sb3", "space_group": "P-4m2", "property": "plasma frequency and Fermi velocity", "method": {"name": "r²SCAN", "program": "The DFT code and BoltzTraP2 26.3.1", "known_error": "In our tests on 28 metals, its plasma frequencies missed the measured ones by 13% in the median and were mostly too high, most of all in the magnets Fe and FeSn, at 1.7 and 2.6 times the measured."}, "notes": ["BoltzTraP2 interpolated the bands from 252 irreducible k-points. The sums over the Fermi surface are at 300 K, without spin–orbit coupling. The plasma frequency is Drude's, unscreened. All electrons are taken to have one mean free path λ, which isn't calculated. Correlations that make electrons heavier are left out."], "structure": {"cell": {"a": 4.298, "c": 11.28}, "sites": [["Ca", "2g", 0, 0.5, 0.2585], ["Sc", "1a", 0, 0, 0], ["Rh", "1c", 0.5, 0.5, 0.5], ["Rh", "1d", 0, 0, 0.5], ["Rh", "2g", 0, 0.5, 0.8598], ["Sb", "1b", 0.5, 0.5, 0], ["Sb", "2g", 0, 0.5, 0.6327]], "relaxed_in": "r²SCAN", "starting_structure": "a calculated one from the Alexandria database"}, "values": {"plasma_frequency_eV": 2.65, "rms_fermi_velocity_1e5_m_per_s": 3.28, "resistivity_times_mean_free_path_1e-16_ohm_m2": 25.3, "lowest_plasma_frequency_eV": 2.64, "highest_plasma_frequency_eV": 2.67, "resistivity_times_mean_free_path_along_best_axis_1e-16_ohm_m2": 25.2, "resistivity_times_mean_free_path_along_worst_axis_1e-16_ohm_m2": 25.3}, "ground_state": {"method": "r²SCAN", "program": "dft", "energy_above_hull_meV_per_atom": 50, "magnetic_order": "none"}, "notes_on_the_results": {"notes": ["The plasma frequency is 2.64 eV in the ab plane and 2.67 along c, with a root mean square of 2.65. On their own k-mesh, these sums have 0.52 states per eV and atom at the Fermi level.", "The resistivity times λ is 25.2 × 10⁻¹⁶ Ω m² in the ab plane and 25.3 along c, with a harmonic mean of 25.3."]}, "run_times": {"this_property": ["r²SCAN single point with band energies (10 atoms, 256 k-points, bands at 50 k-points): 61 s on 4 vCPUs (Intel Xeon).", "r²SCAN single point with band energies, 4 runs (10 atoms, 256 k-points): from 18 s (bands at 252 k-points) to 27 s (bands at 320 k-points) on 16 vCPUs, summing to 95 s.", "BoltzTraP2, band interpolation and Boltzmann transport, 3 runs (10 atoms, 7 bands): from 4 s (50 irreducible k-points) to 5 s (252 irreducible k-points) on 4 vCPUs (AMD EPYC), summing to 13 s.", "Together these used 30 vCPU-minutes."]}}